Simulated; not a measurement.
{"formula": "TiPdIn2", "space_group": "P4/mmm", "property": "orbital make-up of the electronic states", "method": {"name": "r²SCAN, with Löwdin's projections of the states", "program": "our DFT code", "known_error": "In our tests on 61 crystals, our DFT code and VASP agreed within 0.05 eV on a centre and 1 point on a share nine times in ten, but another choice of orbitals often changes a share by 10 to 60% of itself, and typically moves a centre by 0.1 eV, or by 0.3 for an early metal's d and 0.7 for a metal's p."}, "notes": ["Our DFT code projects the states on free atoms' orbitals, made orthogonal by Löwdin's method, and our own script averages over energy, so counts and shares are approximate.", "A shell's centre is the mean energy of the middle 80% of its filled states, over all its element's atoms, and its marks are the means around their 10% and 90% points. Its count includes its share of the bonds, so a formally empty shell has one too.", "Energies are from the Fermi level, and states are counted down to −12 eV, or −17 for Ti 3d, In 5s and In 5p. A shell may have gaps between its marks, so its centre is a mean and needn't be a level. Weight in a distant band can pull a mark far out, and the centre too.", "Densities of states are of both spins, and are converged to about 5%, except beside narrow peaks and in dips. Those at the Fermi level are averaged over about 0.1 eV, so beside a steep edge they take in its tail.", "The rest of the states lies in shells that aren't named, such as most elements' outer s, or in no orbital, as between the atoms. Most metals' empty p shells aren't projected on, so their neighbours' counts and shares take in part of that weight.", "These states are calculated without spin–orbit coupling, which would split In 5p."], "caution": "The crystal's structure or ground state is in some doubt; see the notes after the results.", "structure": {"cell": {"a": 3.125, "c": 7.496}, "sites": [["Ti", "1a", 0, 0, 0], ["Pd", "1b", 0, 0, 0.5], ["In", "2h", 0.5, 0.5, 0.2661]], "relaxed_in": "r²SCAN", "starting_structure": "a calculated one from the Alexandria database"}, "values": {"filled_shells": {"Ti 3d": {"electrons_per_atom": 2.9, "centre_eV": -1.28, "lower_mark_eV": -3.9, "upper_mark_eV": -0.3}, "Pd 4d": {"electrons_per_atom": 9.4, "centre_eV": -3.28, "lower_mark_eV": -4.9, "upper_mark_eV": -1.8}, "In 5s": {"electrons_per_atom": 1.0, "centre_eV": -6.41, "lower_mark_eV": -8.9, "upper_mark_eV": -2.5}, "In 5p": {"electrons_per_atom": 2.2, "centre_eV": -3.43, "lower_mark_eV": -7.4, "upper_mark_eV": -0.8}}, "states_at_the_fermi_level_per_eV_per_atom": 0.41, "mean_states_per_eV_per_atom_in_ranges_from_the_fermi_level": {"−1.5 to 0 eV": 0.67, "−0.3 to 0 eV": 0.44, "0 to 0.3 eV": 0.43, "0 to 1.5 eV": 0.63}, "shares_at_the_fermi_level_percent": {"Ti 3d": 58, "In 5p": 25, "Pd 4d": 10, "In 5s": 2, "the rest": 6}, "states_at_the_fermi_level_per_eV_per_atom_of_its_element": {"Ti 3d": 0.96, "Pd 4d": 0.16, "In 5s": 0.014, "In 5p": 0.21}}, "ground_state": {"method": "r²SCAN", "program": "our DFT code", "energy_above_hull_meV_per_atom": 36, "magnetic_order": "antiferromagnetic"}, "notes_on_the_results": {"notes": ["Within 1.5 eV of the Fermi level the density of states, per eV and atom and averaged over about 0.1 eV, is highest (1.18) at the upper end of that range. Within 1.5 eV of the Fermi level it is lowest (0.40) at +0.80 eV.", "The remaining notes are on the crystal's structure and ground state.", "Only some starts reach its moments, and DFT often gives such a metal moments that the real one lacks, so this one's may not be real."]}, "run_times": {"this_property": ["Our DFT code, r²SCAN single point with density of states (8 atoms, 9×9×9 k-mesh, 16×16×16 k-mesh for the density of states, spin-polarised): 32 s on 16 vCPUs (AMD EPYC)."]}}